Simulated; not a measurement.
{"formula": "AgCuHgSiSe4", "space_group": "I-4", "property": "piezoelectric response", "method": {"name": "r²SCAN, from the Berry phases and stresses of strained cells, the Born charges and the vibrations at Γ, at 0 K", "program": "dft", "known_error": "In our tests of r²SCAN on three crystals like wurtzite, d₃₃ was 2 to 20% from the measured one, and a soft crystal's coefficients, or those whose electrons' and atoms' parts largely cancel, can be much further off."}, "notes": ["The coefficients are the independent ones of one domain, in Voigt's notation, with x along a and y in the plane of a and b. e is for a held strain, and d for a free crystal.", "The values leave out spin–orbit coupling.", "The remaining notes are on the crystal's structure and ground state.", "The ground state's two gaps alone don't show whether spin–orbit coupling has inverted the bands.", "r²SCAN puts Cu's and Ag's filled d levels too high, so such a compound's gap is typically 0.6 to 1.1 eV too narrow, and can close."], "structure": {"cell": {"a": 5.863, "c": 11.213}, "sites": [["Ag", "2a", 0, 0, 0], ["Cu", "2b", 0, 0, 0.5], ["Hg", "2c", 0, 0.5, 0.25], ["Si", "2d", 0, 0.5, 0.75], ["Se", "8g", 0.2034, 0.2641, 0.625]], "relaxed_in": "r²SCAN", "starting_structure": "a calculated one from the Open Quantum Materials Database"}, "values": {"largest_longitudinal_e_C_per_m2": null, "largest_longitudinal_d_pC_per_N": null, "largest_shear_d_pC_per_N": null, "size_of_hydrostatic_d_pC_per_N": null, "largest_longitudinal_g_mV_m_per_N": null, "largest_thickness_coupling_k2_percent": null, "largest_shear_thickness_coupling_k2_percent": null, "largest_clamped_film_e31f_C_per_m2": null, "largest_harvesting_figure_GPa": null, "e_C_per_m2": null, "d_pC_per_N": null}, "ground_state": {"method": "r²SCAN", "program": "dft", "energy_above_hull_meV_per_atom": 8, "magnetic_order": "none"}, "notes_on_the_results": {"notes": ["The numbers that follow are only as calculated, and are too unsure to count as results. In r²SCAN the least direct gap is only 0.17 eV, which is too small for us to rely on the response to a field. The response to a field didn't converge with the k-points. The DFT code puts the error of ε∞ at 9.4.", "Piezoelectric stress coefficients, with x along a and y in the plane of a and b: e₁₄ = 0.40, e₁₅ = −0.14, e₃₁ = −0.04 and e₃₆ = −0.04 C/m². Strain coefficients, for a free crystal, as calculated but too unsure to count: d₁₄ = 15.9, d₁₅ = −5.6, d₃₁ = −1.4 and d₃₆ = −1.5 pC/N.", "Elastic constants, with the atoms free and no field: C₁₁ = 78.8, C₁₂ = 52.6, C₁₃ = 52.3, C₃₃ = 71.4, C₄₄ = 25.0, C₆₆ = 26.6 and C₁₆ = −0.6 GPa.", "The longitudinal e is largest in size along (x, y, z) = (0.45, 0.68, 0.58), at +0.32 C/m². Of that, −0.78 comes from the electrons with the atoms held, and +1.10 from the atoms' shifts.", "A plate's most nearly longitudinal thickness vibration has a coupling k² of up to 0.7%, with the plate's normal along (x, y, z) = (0.43, 0.68, 0.60). Along it, the static permittivity with the cell held is 17.6, and the stiffness against stretching is 93 GPa. A shear thickness vibration's k² is up to 3.9%, with the normal along (x, y, z) = (0.58, 0.82, 0.00).", "In a film that its substrate holds in the plane, the transverse coefficient e₃₁,f, which is the charge on its faces for a stretch in the plane, is up to 0.45 C/m² in size, with the film's normal along (x, y, z) = (0.36, 0.65, 0.67). The harvesting figure e₃₁,f²/ε is up to 1.3 GPa, with the normal along (x, y, z) = (0.36, 0.63, 0.68), where the film's relative permittivity is 17.1.", "In size, the largest longitudinal d is 6.4 pC/N, along (x, y, z) = (0.44, 0.69, 0.58). The largest voltage coefficient g of a plate with electrodes on its faces, which is d over the free crystal's permittivity, both along its normal, is 40.1 mV m/N, along (x, y, z) = (0.42, 0.65, 0.63). The largest shear coefficient of any cut is 16.9 pC/N in size, with the field along (x, y, z) = (0.58, 0.82, 0.00), and the shear in a plane that contains the field. The crystal isn't polar, so an equal pressure on all sides gives no polarisation."]}, "run_times": {"this_property": ["r²SCAN DFPT Γ-point phonons, permittivity and Born charges with their ground state (8 atoms, 200 k-points, 800-point k-mesh for the field's response in a reduced basis): 8.1 min on 16 vCPUs (AMD EPYC).", "r²SCAN DFPT permittivity and Born charges with their ground state (8 atoms, 800 k-points, 2,560-point k-mesh for the field's response in a reduced basis): 17 min on 32 vCPUs (Intel Xeon).", "r²SCAN single point with Berry-phase polarisation (8 atoms, 8×8×8 k-mesh): 76 s on 4 vCPUs (Intel Xeon).", "r²SCAN single point with Berry-phase polarisation, 4 runs (8 atoms, 8×8×8 k-mesh): 34 s to 2.1 min each on 16 vCPUs, summing to 4.9 min.", "Together these used 13 vCPU-hours."]}}